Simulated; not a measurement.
{"step": "Al(CH3)3I* + Cu* → Al(CH3)2I* + Cu(CH3)*", "face": "θ-CuAl₂(001)", "about": "Part of a network of reactions for the thermal atomic layer deposition of CuAl2 on itself. The slab was cut from the crystal at rev-vdW-DF2's lattice (a = 6.044, c = 4.870 Å), and is 7.1 Å thick, with its lowest 55% of atoms held and Al outermost. In rev-vdW-DF2 it had the lowest surface energy of 29 endings of 9 low-index faces that aren't polar, each in its smallest cell, at chemical potentials midway between those of the film's equilibria with its two neighbouring solids. In rev-vdW-DF2's tests of this slab with Cl, CO and an adatom, a finer k-mesh than the energies' moved an energy of adsorption by up to 0.07 eV (5.8%), a wider cell (where the site was the same) by 0.02 eV (1.8%), and more held layers by 0.10 eV (8.0%), where the percentages are of those energies' mean size. The film is taken to be this form of the crystal, though it may grow in another, or be amorphous.", "method": "Plane-wave PAW DFT in our DFT code. rev-vdW-DF2 made the structures and vibrations, from starts that learned potentials proposed, and r²SCAN+rVV10, optB88-vdW and RPBE are single points on those structures. optB88-vdW is close kin to rev-vdW-DF2, so their agreement shows little, and RPBE has no dispersion, so it binds large fragments too weakly. A star marks what is adsorbed. Each fragment is alone in its cell on a clean face, where a film that grows is crowded and rough. Energies are electronic, with no zero-point energy unless they say so. The slab is Al64Cu24, with its lowest 48 atoms held, in a cell of 1.46 nm² by 27.5 Å, with a dipole correction. Its k-mesh is 3×3 for structures and 3×3 for energies, which are extrapolated from a Gaussian smearing of 0.2 eV. Each energy had a search for lower electronic states. rev-vdW-DF2's also tested for a magnet, and the other methods have spin only where it found one. Wavenumbers are with the slab held still, so by the reduced mass the stretch of a bond to one of its atoms is too low, by up to about half where that atom is much the lighter. Reactants and products are each at their lowest found, and apart, from runs that aren't among those timed here. Atoms count as bonded within 1.22 times the sum of their covalent radii plus 0.1 Å, and hollows of different stacking aren't told apart.", "search": "The learned potential PET-MAD began 36 scans and 80 guesses with the bonds half made, and refined the lowest, which it also tried at 24 other places. Another learned potential climbed from 32 copies of the lowest tops. DFT tried 2 of the lowest paths, and a lower one may exist. Moves between sites and conformers are taken to be faster than the step. One calculator jumped between all these structures, which is the likely cause of any warning on its trajectory's energy.", "known_errors": ["Against 15 barriers of small molecules on Ru, Rh, Ir and NiAl, derived from measurements (three are those of functionals that match molecular beams, one of them RPBE), the mean absolute error was 0.41 eV (46% of the mean size) in rev-vdW-DF2, 0.50 (55%) in r²SCAN+rVV10, 0.35 (39%) in optB88-vdW and 0.16 (18%) in RPBE. On average rev-vdW-DF2 put the 7 from the gas 0.56 eV (77%) too low, the 5 splittings on the surface 0.29 eV (31%) too low and the 3 recombinations 0.28 eV (22%) too high. In rev-vdW-DF2, 29 differences between them of over 0.2 eV (0.87 on average) were 58% off, and 86% had the right sign. So rev-vdW-DF2 missed our pass mark (0.2 eV and 25%, with differences under 50% off and 85% right in sign). RPBE met it. Trends between faces are barely tested. No measured case had a halogen, a precursor or a large ligand, or was on Mo or a silicide.", "In all 26 whole reactions that were checked against tabulated enthalpies (of metal halides, carbonyls and RuO₄), all four methods put the way from the gaseous precursor to the film too far uphill, by a mean 1.6 to 1.9 eV a molecule (47% to 57% of the mean size). Their spread doesn't show this error, and how it's shared among the steps is unknown.", "A random 162 steps were searched again on PET-MAD alone, about three times as hard and from another seed. In rev-vdW-DF2 its top was over 0.1 eV lower (about 14% of a typical barrier) in 24, and that much higher in 11. Only 10 of the lower ones were converged saddles that lead to the products, and those were at most 0.5 eV lower.", "As a test of the program alone, VASP made r²SCAN+rVV10 single points on the same structures for 1099 steps of smaller fragments without spin. Its barriers differed from our DFT code's by a mean 0.004 eV (0.6% of their mean size), and by at most 0.03."], "outcome": "On the lowest proposed path DFT couldn't converge this step's saddle, so the barrier is only an estimate, which may be too high or too low. The top is no stationary point: DFT relaxed it with its reacting coordinates held where PET-MAD's path was highest, and with springs on any other bond within the adsorbate that was about to part. Its distances from the slab were held too, as a first relaxation slid away from that point or was otherwise unsound. ", "reaction_energy_eV": {"rev-vdW-DF2": -0.38, "r²SCAN+rVV10": -0.31, "optB88-vdW": -0.28, "RPBE": -0.39, "range": "0.11 eV, 32% of their mean size (0.10 eV without RPBE)", "signs": "agree"}, "in_rev-vdW-DF2": {"apart": {"Al(CH3)3I*": "C to 1 Al; I to 1 Al", "Cu*": "Cu to 4 Al and 2 Cu", "Al(CH3)2I*": "Al to 2 Al; I to 1 Al", "Cu(CH3)*": "Cu to 4 Al and 1 Cu"}, "at_the_top": {"bonds_to_the_slab_Å": {"I14–Al(s)": [2.95], "Cu15–Al(s)": [2.33, 2.35, 2.37], "Cu15–Cu(s)": [2.7]}, "own_bonds_Å": {"Al1–C2": 1.95, "Al1–C10": 1.95, "Al1–I14": 2.62, "C6–Cu15": 1.98}, "bader_charge_e": -1.29, "bader_charges_e": {"Al1": 2.16, "C2": -0.76, "C6": -0.25, "C10": -0.74, "I14": -0.76, "Cu15": -0.86}, "work_function_eV": {"clean": 4.06, "with_it": 3.71}, "d_band_centre_of_the_bonded_atoms_when_clean_eV": -3.8, "largest_move_of_a_slab_atom_Å": 0.74, "wavenumbers_cm-1": "102i 9i 22 30 51 62 70 92 100 112 122 126 131 136 145 172 197 246 489 552 584 590 629 657 675 706 711 1084 1168 1186 1369 1383 1387 1391 1395 1402 2810 2914 2938 2955 2981 3007 3008 3010 3026"}}, "doubts": ["Some of these results are doubtful; see the notes after them."], "notes_on_the_results": {"doubts": ["Cu* moves distant atoms of the slab by up to 0.63 Å, so its energy may include a change of the face itself."]}, "run_times": ["a search for a fragment's poses with the learned potential PET-MAD (102 atoms): 971 s on 16 vCPUs (AMD EPYC).", "a search for a step's saddles with the learned potential PET-MAD (103 atoms): 3,581 s on 16 vCPUs (AMD EPYC).", "rev-vdW-DF2 search for a saddle and its ends in our DFT code, with the learned potential PET-MAD choosing the steps (103 atoms): 7,508 s on 32 vCPUs (AMD EPYC).", "rev-vdW-DF2 relaxation of a slab in our DFT code (88 atoms): 45 s on 16 vCPUs (AMD EPYC).", "rev-vdW-DF2 single point on a slab in our DFT code, with a search for lower electronic states, 3 runs (88 to 103 atoms): 40 to 427 s each on 16 vCPUs (AMD EPYC).", "r²SCAN+rVV10 single point on a slab in our DFT code, with a search for lower electronic states, 2 runs (88 to 103 atoms): 124 to 278 s each on 16 vCPUs (AMD EPYC).", "optB88-vdW single point on a slab in our DFT code, with a search for lower electronic states, 2 runs (88 to 103 atoms): 56 to 87 s each on 16 vCPUs (AMD EPYC).", "RPBE single point on a slab in our DFT code, with a search for lower electronic states, 2 runs (88 to 103 atoms): 32 to 69 s each on 16 vCPUs (AMD EPYC).", "searches for saddles and their ends with a learned potential, and not DFT (103 atoms): 40 s on one shared H100.", "rev-vdW-DF2 relaxation of a held top in our DFT code, with the learned potential PET-MAD choosing the steps (103 atoms): 220 s on 16 vCPUs (AMD EPYC).", "rev-vdW-DF2 force constants of an adsorbate by finite differences in our DFT code, 3 runs (103 atoms): 1,201 to 1,571 s each on 16 vCPUs (AMD EPYC, Intel Xeon)."]}